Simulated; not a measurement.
{"material": "amorphous Hf₀.₇Y₀.₃O₁.₁₃N₀.₄₈ on monolayer WSe₂", "family": "amorphous insulators on monolayer channels", "design": {"channel": "WSe2", "host": "Hf", "guest": "Y", "share": 0.3, "nitrogen": 0.3}, "what": "one periodic stack of amorphous Hf₀.₇Y₀.₃O₁.₁₃N₀.₄₈ and monolayer WSe₂, with two interfaces", "formula": "Hf33W12Y14H8N24O55Se24", "method": "A stack is periodic, with one perfect trigonal prismatic sheet of 12 formula units between the two faces of a film of the insulator. The film was melted and quenched alone by the learned potential PET-MAD, with every mass set to 25 u, and four hydrogens on each face, which extra anions balance (two H₂O in an oxide). Restraints kept it within 21 Å, the anions apart, and each hydrogen on an anion near its face. That potential, with D3's dispersion, laid the sheet on the film and set the stack's height. Then r²SCAN+rVV10 relaxed its atoms for up to about eight steps at Γ, and r²SCAN at one other k-point lined up the sheet and the film's middle by the potentials at their atoms. The insulator's edges are medians over 6 cells of the glass alone, which PET-MAD quenched and r²SCAN relaxed. They are from PBE0 with 1/ε∞ of exact exchange, in one snapshot of PET-MAD's zero-point and 300 K vibrations. The sheet is cut from the 2H crystal, as r²SCAN+rVV10 relaxes that. Its edges are the free sheet's in HSE06, each moved as spin–orbit coupling moves r²SCAN's. The code is our DFT code, but for the crystal, the spin–orbit shifts and the glass's ε∞, which are VASP's.", "check_against_measurements": {"summary": "This method failed its check, against 20 barriers for holes by photoemission on MoS₂ and WS₂ of one or more layers. A change of insulator was 1.31 eV off (root mean square), where 0.5 was allowed and predicting no change gives 1.28. The values were 1.0 eV off, and the worst, one each of TiO₂ and ZnO, 2.5 eV. Three changes of channel on silica were 0.95 eV off, against 0.57. Six conduction edges by internal photoemission were from 0.4 eV too low to 1.4 eV too high. These figures are from before hydrogen was tethered to the anions in the melt. The channel's gap, which the barrier for electrons subtracts, is unchecked, as are the density, the permittivity and the bonds.", "properties": {}}, "caveats": ["The barriers rest on the dipoles of the film's faces, which the potential and the assumed amount of hydrogen set, and the standard errors leave that out. The potential feels no long-range field, and nothing keeps a film unpolarised. So a stack's barriers are for the film's middle, between faces whose own can differ by 2 eV. An insulator that is grown on a sheet may meet it quite differently, and its screening of the sheet's gap isn't included.", "A stack has a gap if r²SCAN gives it over 0.3 eV at its one k-point. The others are averaged in, and the mean is unsound if they are the majority.", "By our own rule, a cell is partly crystallised if its cations' strongest Bragg peak is over half a perfect crystal's. Glassy ones have 0.15 to 0.4 of it, and some lie between.", "The hybrid's gaps of these glasses can miss those of real films by about 2 eV either way. Silica's is 9.9 eV against a measured 8.9 (Afanas'ev and Stesmans, 2000).", "The quick quench leaves defects in some films, such as molecules of water, or silicon with under four anions."], "this_stack": {"electron_barrier_ev": 2.167, "hole_barrier_ev": 0.296, "r2scan_gap_at_one_k_point_ev": 1.3}, "mean_of_all_stacks": {"electron_barrier_ev": 1.476, "hole_barrier_ev": 0.987, "percent_with_a_gap": 100.0}, "partly_crystallised": false, "strongest_bragg_peak_of_the_cations": 0.318, "closest_pair_across_without_hydrogen": {"atoms": "Se–N", "angstrom": 2.87}, "hydrogens_on_no_anion": 0, "oxygens_with_two_or_more_hydrogens": 0, "quench_ps": 14.1, "structure_from_learned_potential": {"lattice_angstrom": [[11.424, 0.0, 0.0], [-5.712, 9.894, 0.0], [0.0, 0.0, 24.287]], "sites_fractional": [["W", 0.1439, 0.6641, 0.0712], ["Se", 0.8134, 0.3327, 0.002], ["Se", 0.8103, 0.3299, 0.1401], ["W", 0.3094, 0.996, 0.0716], ["Se", 0.9769, 0.6623, 0.0022], ["Se", 0.9776, 0.6638, 0.1395], ["W", 0.1417, 0.1613, 0.0738], ["Se", 0.8098, 0.8279, 0.0019], ["Se", 0.8129, 0.8298, 0.1371], ["W", 0.3097, 0.499, 0.0732], ["Se", 0.9795, 0.1634, 0.004], ["Se", 0.9725, 0.1609, 0.1407], ["W", 0.4746, 0.829, 0.0696], ["Se", 0.1449, 0.497, 0.0035], ["Se", 0.1421, 0.4981, 0.1408], ["W", 0.4768, 0.3295, 0.0735], ["Se", 0.1454, 0.9997, 0.0029], ["Se", 0.1425, 0.9934, 0.1408], ["W", 0.6425, 0.6621, 0.0712], ["Se", 0.3077, 0.3307, 0.0065], ["Se", 0.3096, 0.3307, 0.1424], ["W", 0.8112, 0.9965, 0.0698], ["Se", 0.4753, 0.6605, 0.0026], ["Se", 0.4782, 0.667, 0.1399], ["W", 0.6454, 0.1679, 0.0697], ["Se", 0.3086, 0.8302, 0.0018], ["Se", 0.311, 0.8302, 0.1394], ["W", 0.8111, 0.4964, 0.0717], ["Se", 0.4753, 0.1639, 0.0039], ["Se", 0.478, 0.1622, 0.1404], ["W", 0.979, 0.83, 0.0703], ["Se", 0.6415, 0.4925, 0.0046], ["Se", 0.645, 0.4979, 0.1411], ["W", 0.9772, 0.3304, 0.0719], ["Se", 0.6442, 0.9977, 0.0011], ["Se", 0.6427, 0.0002, 0.1347], ["Y", 0.6514, 0.408, 0.4065], ["Y", 0.7182, 0.4021, 0.5578], ["Hf", 0.5984, 0.4398, 0.7194], ["Hf", 0.6691, 0.8231, 0.6151], ["O", 0.7751, 0.3126, 0.4063], ["N", 0.9292, 0.8795, 0.4734], ["N", 0.5142, 0.8709, 0.6191], ["N", 0.0429, 0.3187, 0.4196], ["Hf", 0.3696, 0.1203, 0.7622], ["Hf", 0.991, 0.4274, 0.6659], ["Hf", 0.0221, 0.3807, 0.8035], ["Y", 0.5522, 0.1202, 0.6426], ["O", 0.1234, 0.405, 0.7291], ["Hf", 0.9064, 0.0575, 0.6827], ["N", 0.2894, 0.1279, 0.301], ["O", 0.6299, 0.7904, 0.4974], ["O", 0.9511, 0.9719, 0.2656], ["Y", 0.2679, 0.7055, 0.4361], ["Hf", 0.9131, 0.6092, 0.788], ["N", 0.7774, 0.8917, 0.3636], ["N", 0.989, 0.1628, 0.5144], ["O", 0.7546, 0.0653, 0.4356], ["O", 0.0336, 0.0427, 0.8559], ["Hf", 0.6382, 0.1486, 0.4556], ["O", 0.27, 0.026, 0.4482], ["N", 0.4949, 0.4562, 0.7896], ["Y", 0.3839, 0.3493, 0.2779], ["N", 0.4446, 0.7304, 0.3755], ["O", 0.3415, 0.0273, 0.6842], ["O", 0.0921, 0.4727, 0.513], ["Y", 0.444, 0.6021, 0.5186], ["O", 0.6586, 0.082, 0.7228], ["O", 0.764, 0.2733, 0.6203], ["O", 0.4908, 0.2652, 0.5926], ["O", 0.8176, 0.3036, 0.5098], ["Hf", 0.3167, 0.1689, 0.3868], ["N", 0.4841, 0.9362, 0.4504], ["Hf", 0.7492, 0.6972, 0.3444], ["O", 0.8136, 0.5455, 0.4794], ["O", 0.3994, 0.379, 0.6842], ["O", 0.2103, 0.8184, 0.3739], ["O", 0.365, 0.0039, 0.5688], ["O", 0.6435, 0.0819, 0.5406], ["N", 0.723, 0.8572, 0.6949], ["Hf", 0.0749, 0.3865, 0.3372], ["O", 0.115, 0.7983, 0.266], ["Y", 0.1949, 0.2415, 0.8714], ["O", 0.0327, 0.4952, 0.2865], ["O", 0.6625, 0.5045, 0.639], ["Hf", 0.5865, 0.8902, 0.7394], ["N", 0.2027, 0.9265, 0.7737], ["Y", 0.8857, 0.689, 0.6506], ["Hf", 0.0547, 0.9807, 0.7788], ["O", 0.2446, 0.192, 0.7804], ["O", 0.9447, 0.1945, 0.3211], ["O", 0.0283, 0.5455, 0.8264], ["Y", 0.12, 0.6599, 0.5649], ["N", 0.549, 0.6087, 0.3022], ["Hf", 0.6957, 0.2487, 0.7732], ["O", 0.8856, 0.3771, 0.737], ["N", 0.118, 0.8129, 0.6311], ["N", 0.9652, 0.7862, 0.3575], ["N", 0.8245, 0.0079, 0.599], ["O", 0.3171, 0.3804, 0.5505], ["O", 0.394, 0.2697, 0.8978], ["O", 0.0153, 0.6476, 0.7184], ["Hf", 0.8086, 0.0085, 0.2992], ["Y", 0.6836, 0.7034, 0.7944], ["Hf", 0.757, 0.6853, 0.4913], ["N", 0.6572, 0.5958, 0.8826], ["N", 0.1807, 0.5913, 0.6438], ["Y", 0.8388, 0.0507, 0.8462], ["O", 0.1049, 0.0437, 0.3798], ["Hf", 0.4998, 0.7705, 0.2928], ["Hf", 0.0909, 0.9549, 0.3033], ["N", 0.73, 0.4388, 0.8035], ["Hf", 0.1619, 0.3387, 0.4893], ["O", 0.9217, 0.5344, 0.6076], ["O", 0.0185, 0.2763, 0.8847], ["N", 0.7982, 0.5373, 0.3281], ["Hf", 0.0849, 0.8649, 0.4307], ["O", 0.2673, 0.2569, 0.4506], ["O", 0.8149, 0.7702, 0.5767], ["Hf", 0.8479, 0.1868, 0.5681], ["O", 0.1532, 0.0637, 0.5615], ["Hf", 0.6194, 0.8682, 0.4211], ["N", 0.653, 0.8751, 0.8131], ["Hf", 0.0178, 0.6439, 0.3272], ["O", 0.1144, 0.7423, 0.4816], ["Hf", 0.4707, 0.4274, 0.6062], ["Hf", 0.3132, 0.4296, 0.75], ["O", 0.7717, 0.6231, 0.7298], ["Hf", 0.4419, 0.5448, 0.3775], ["O", 0.5017, 0.1633, 0.3876], ["Hf", 0.9574, 0.9825, 0.5451], ["Hf", 0.9498, 0.4172, 0.4499], ["O", 0.5148, 0.1837, 0.8217], ["O", 0.9363, 0.0866, 0.7651], ["N", 0.5578, 0.2505, 0.7157], ["Y", 0.3541, 0.1726, 0.517], ["O", 0.3804, 0.8141, 0.7213], ["O", 0.3309, 0.7139, 0.5281], ["O", 0.4867, 0.6211, 0.6111], ["O", 0.2619, 0.4185, 0.3223], ["O", 0.0682, 0.5535, 0.3899], ["O", 0.9129, 0.7859, 0.8058], ["O", 0.5694, 0.2753, 0.4857], ["O", 0.2189, 0.41, 0.8233], ["O", 0.5954, 0.5295, 0.5353], ["O", 0.6113, 0.9731, 0.3219], ["O", 0.4324, 0.6218, 0.7281], ["O", 0.3607, 0.8124, 0.2741], ["O", 0.9753, 0.2514, 0.6403], ["Hf", 0.1922, 0.0059, 0.633], ["N", 0.672, 0.8679, 0.2387], ["Y", 0.4176, 0.9626, 0.3464], ["Hf", 0.2042, 0.8084, 0.7091], ["O", 0.4543, 0.3669, 0.3632], ["O", 0.8233, 0.225, 0.8241], ["Hf", 0.3753, 0.6829, 0.6584], ["Y", 0.951, 0.0864, 0.4188], ["N", 0.6387, 0.6189, 0.4157], ["N", 0.0425, 0.9953, 0.6847], ["O", 0.3182, 0.5225, 0.4468], ["Hf", 0.5654, 0.392, 0.8486], ["Hf", 0.4601, 0.9143, 0.5401], ["H", 0.6521, 0.9198, 0.2096], ["H", 0.7602, 0.4565, 0.3018], ["H", 0.7045, 0.8114, 0.219], ["H", 0.2044, 0.8055, 0.2587], ["H", 0.9798, 0.3041, 0.9136], ["H", 0.3998, 0.204, 0.9212], ["H", 0.7432, 0.6351, 0.9056], ["H", 0.5933, 0.617, 0.9043]]}, "structure_after_r2scan": {"lattice_angstrom": [[11.424, 0.0, 0.0], [-5.712, 9.894, 0.0], [0.0, 0.0, 24.287]], "sites_fractional": [["W", 0.1341, 0.6529, 0.0743], ["Se", 0.8028, 0.3213, 0.0055], ["Se", 0.8014, 0.3206, 0.1439], ["W", 0.3014, 0.9862, 0.0744], ["Se", 0.9675, 0.6508, 0.0045], ["Se", 0.9684, 0.6538, 0.1431], ["W", 0.1323, 0.1508, 0.0763], ["Se", 0.801, 0.819, 0.0047], ["Se", 0.8073, 0.8188, 0.1397], ["W", 0.2995, 0.4877, 0.0758], ["Se", 0.9676, 0.152, 0.007], ["Se", 0.9645, 0.151, 0.1446], ["W", 0.466, 0.8195, 0.0736], ["Se", 0.1343, 0.486, 0.006], ["Se", 0.133, 0.4876, 0.1447], ["W", 0.4666, 0.3184, 0.076], ["Se", 0.1371, 0.9894, 0.0052], ["Se", 0.1342, 0.9834, 0.1437], ["W", 0.6336, 0.6519, 0.0741], ["Se", 0.2983, 0.3199, 0.0085], ["Se", 0.2998, 0.3198, 0.145], ["W", 0.8006, 0.9857, 0.0741], ["Se", 0.4658, 0.6514, 0.0056], ["Se", 0.4679, 0.6547, 0.1432], ["W", 0.6352, 0.156, 0.0739], ["Se", 0.2999, 0.8196, 0.0049], ["Se", 0.3003, 0.8193, 0.1432], ["W", 0.8015, 0.4864, 0.0748], ["Se", 0.4679, 0.1541, 0.0062], ["Se", 0.4679, 0.1519, 0.1441], ["W", 0.9711, 0.8194, 0.0725], ["Se", 0.6319, 0.4822, 0.0073], ["Se", 0.6349, 0.4871, 0.1442], ["W", 0.9679, 0.3199, 0.0753], ["Se", 0.6343, 0.9875, 0.0051], ["Se", 0.6325, 0.9893, 0.1409], ["Y", 0.6451, 0.4082, 0.408], ["Y", 0.7055, 0.395, 0.5558], ["Hf", 0.5976, 0.4331, 0.7189], ["Hf", 0.688, 0.8427, 0.6151], ["O", 0.7892, 0.3379, 0.4058], ["N", 0.9248, 0.8773, 0.4727], ["N", 0.5306, 0.887, 0.613], ["N", 0.0441, 0.3373, 0.4205], ["Hf", 0.374, 0.0971, 0.766], ["Hf", 0.0206, 0.467, 0.6698], ["Hf", 0.0288, 0.3728, 0.7995], ["Y", 0.5313, 0.1063, 0.6423], ["O", 0.152, 0.4519, 0.7272], ["Hf", 0.8974, 0.0851, 0.6904], ["N", 0.3036, 0.1167, 0.3038], ["O", 0.6248, 0.7933, 0.4969], ["O", 0.9655, 0.9687, 0.265], ["Y", 0.2863, 0.7388, 0.4261], ["Hf", 0.9198, 0.5974, 0.7853], ["N", 0.7748, 0.8867, 0.3584], ["N", 0.9841, 0.1653, 0.5106], ["O", 0.7603, 0.0727, 0.4211], ["O", 0.0272, 0.0386, 0.8539], ["Hf", 0.6554, 0.1592, 0.4499], ["O", 0.2531, 0.0128, 0.4563], ["N", 0.5026, 0.468, 0.7903], ["Y", 0.3871, 0.3524, 0.284], ["N", 0.454, 0.736, 0.3727], ["O", 0.3229, 0.0355, 0.6823], ["O", 0.0912, 0.4756, 0.5188], ["Y", 0.4332, 0.6118, 0.5224], ["O", 0.6909, 0.0911, 0.7252], ["O", 0.7235, 0.2491, 0.6097], ["O", 0.4701, 0.2642, 0.5957], ["O", 0.8257, 0.3188, 0.5068], ["Hf", 0.3126, 0.1535, 0.3916], ["N", 0.4944, 0.9425, 0.4448], ["Hf", 0.7437, 0.6908, 0.3418], ["O", 0.8041, 0.5469, 0.4801], ["O", 0.4051, 0.4012, 0.6871], ["O", 0.2351, 0.8632, 0.3707], ["O", 0.3884, 0.0126, 0.5639], ["O", 0.673, 0.0765, 0.5263], ["N", 0.7288, 0.8724, 0.6963], ["Hf", 0.0681, 0.384, 0.337], ["O", 0.1188, 0.7822, 0.2643], ["Y", 0.1999, 0.2363, 0.8649], ["O", 0.0004, 0.4626, 0.2799], ["O", 0.6601, 0.4938, 0.6377], ["Hf", 0.5973, 0.8946, 0.7452], ["N", 0.1987, 0.9034, 0.772], ["Y", 0.8743, 0.6773, 0.6472], ["Hf", 0.0619, 0.9638, 0.7825], ["O", 0.2532, 0.163, 0.7889], ["O", 0.9542, 0.1847, 0.3242], ["O", 0.0284, 0.5369, 0.8271], ["Y", 0.125, 0.6752, 0.5599], ["N", 0.5378, 0.5937, 0.3017], ["Hf", 0.7058, 0.2509, 0.7739], ["O", 0.8934, 0.3836, 0.7377], ["N", 0.0996, 0.83, 0.6301], ["N", 0.9607, 0.7692, 0.3548], ["N", 0.8463, 0.0291, 0.6035], ["O", 0.3112, 0.3964, 0.5536], ["O", 0.3979, 0.2714, 0.8996], ["O", 0.0173, 0.6398, 0.7128], ["Hf", 0.8153, 0.003, 0.2946], ["Y", 0.6975, 0.7035, 0.7964], ["Hf", 0.7486, 0.6868, 0.491], ["N", 0.6704, 0.5911, 0.8846], ["N", 0.2058, 0.6462, 0.6438], ["Y", 0.8478, 0.0681, 0.8466], ["O", 0.1039, 0.0325, 0.3787], ["Hf", 0.4997, 0.768, 0.2907], ["Hf", 0.1002, 0.9423, 0.3037], ["N", 0.7284, 0.4384, 0.8001], ["Hf", 0.1587, 0.3452, 0.4883], ["O", 0.9306, 0.5321, 0.6077], ["O", 0.0312, 0.2797, 0.8846], ["N", 0.7765, 0.5246, 0.32], ["Hf", 0.0709, 0.8542, 0.428], ["O", 0.2542, 0.2475, 0.4522], ["O", 0.8102, 0.7736, 0.5768], ["Hf", 0.853, 0.2031, 0.5668], ["O", 0.1506, 0.08, 0.5692], ["Hf", 0.6261, 0.8716, 0.4195], ["N", 0.6736, 0.8811, 0.8163], ["Hf", 0.9923, 0.6173, 0.316], ["O", 0.0866, 0.7025, 0.4701], ["Hf", 0.4668, 0.4347, 0.6055], ["Hf", 0.341, 0.4729, 0.75], ["O", 0.7721, 0.6211, 0.7273], ["Hf", 0.4359, 0.5433, 0.38], ["O", 0.5099, 0.1672, 0.3877], ["Hf", 0.9602, 0.9938, 0.543], ["Hf", 0.9632, 0.4556, 0.4515], ["O", 0.5217, 0.1804, 0.8256], ["O", 0.9586, 0.167, 0.7694], ["N", 0.5519, 0.2394, 0.7192], ["Y", 0.3484, 0.1653, 0.5205], ["O", 0.405, 0.8621, 0.7139], ["O", 0.3279, 0.7312, 0.5217], ["O", 0.4954, 0.6351, 0.6157], ["O", 0.2568, 0.4178, 0.3236], ["O", 0.0752, 0.5641, 0.3782], ["O", 0.9178, 0.7702, 0.8083], ["O", 0.5658, 0.2702, 0.4865], ["O", 0.2257, 0.4058, 0.8182], ["O", 0.5857, 0.5325, 0.5359], ["O", 0.6164, 0.9781, 0.3038], ["O", 0.4568, 0.6683, 0.7344], ["O", 0.3528, 0.7992, 0.2689], ["O", 0.9684, 0.2781, 0.6434], ["Hf", 0.1636, 0.0218, 0.6442], ["N", 0.6788, 0.8346, 0.239], ["Y", 0.4297, 0.9906, 0.3292], ["Hf", 0.2032, 0.8087, 0.6978], ["O", 0.44, 0.3582, 0.3698], ["O", 0.8186, 0.2394, 0.8343], ["Hf", 0.3997, 0.718, 0.6578], ["Y", 0.9605, 0.0996, 0.4144], ["N", 0.6371, 0.6199, 0.414], ["N", 0.0301, 0.0128, 0.7015], ["O", 0.3215, 0.5309, 0.4479], ["Hf", 0.5688, 0.3915, 0.8474], ["Hf", 0.4808, 0.925, 0.5326], ["H", 0.6719, 0.8802, 0.2044], ["H", 0.7351, 0.4349, 0.2992], ["H", 0.6979, 0.7605, 0.2284], ["H", 0.215, 0.7884, 0.2622], ["H", 0.9902, 0.3168, 0.9082], ["H", 0.4025, 0.1909, 0.9077], ["H", 0.7617, 0.6298, 0.9035], ["H", 0.6141, 0.6162, 0.9093]]}, "definitions": "The barrier for holes is the channel's valence edge less the insulator's, and that for electrons is the insulator's conduction edge less the channel's. By our own rule, the glass's valence edge passes over one filled level for every 20 anions, which in oxides usually puts it 0.2 to 0.7 eV under the highest, and with nitrogen can put it further. Its conduction edge passes over up to as many empty levels that are spread over fewer than ten atoms.", "run_times": ["r²SCAN and HSE06 on the channel in our DFT code, 2 runs (3 to 12 atoms): 24 to 45 s each on 16 vCPUs (AMD EPYC, Intel Xeon).", "melt, quench and vibrations of the glass with PET-MAD, 6 runs (104 atoms): 1,529 to 2,790 s each on 4 vCPUs (AMD EPYC).", "r²SCAN relaxation of the glass in our DFT code, 6 runs (104 atoms): 143 to 904 s each on 16 vCPUs (AMD EPYC, Intel Xeon).", "levels of the glass in our DFT code, once with HSE06 and twice with dielectric-dependent PBE0, 6 runs (104 atoms): 432 to 828 s each on 16 vCPUs (AMD EPYC, Intel Xeon).", "melt and quench of the film with PET-MAD, 16 runs (134 atoms): 1,832 to 3,941 s each on 4 vCPUs (AMD EPYC).", "relaxation of the sheet on the film with PET-MAD and D3, 16 runs (170 atoms): 437 to 946 s each on 4 vCPUs (AMD EPYC).", "r²SCAN+rVV10 relaxation of the stack in our DFT code, 16 runs (170 atoms): 100 to 447 s each on 16 vCPUs (AMD EPYC, Intel Xeon)."]}